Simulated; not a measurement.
{"material": "amorphous Si₁₁Se₈₁Te₈", "family": "infrared chalcogenide glasses", "design": {"base": "Se", "second": "Te", "second_percent": 8, "third": "Si", "third_percent": 11, "fourth": null, "fourth_percent": 0}, "nominal_atomic_percent": {"Se": 81.0, "Si": 11.0, "Te": 8.0}, "method": "One cell of this glass, which learned potentials quenched from the melt and DFT then relaxed. One cell's values scatter about the glass's. The melts were cooled under a load, which was chosen to bring six trial glasses near their measured densities. So fast a quench leaves more disorder than a real glass has, and the composition may really crystallise or unmix. VASP then calculated the cells in r²SCAN+rVV10 at one k-point, without spin. A cell counts as relaxed if no force is over 0.15 eV/Å. A learned potential proposes how the ions follow a strain or a field, and directions in which it slides are pinned. That can leave one cell's modulus a fifth too high. The moduli are Voigt's averages, an upper bound. Neighbours are counted within 0.4 Å of the sum of their covalent radii but not across four-membered rings, and their means are over the atoms. The mean bond length averages each kind of bond's median. The formation energy is from the elements' crystals and molecules, whose runs had their own cutoff and k-meshes, with no correction. The electrons' responses are plain r²SCAN's. The spectrum is of independent electrons on a finer mesh, with the empty bands raised by HSE06's shift. Tauc's line is fitted where α is 100,000 to 400,000 per cm. The index is at 1550 nm, from that spectrum alone. The index leaves out the defects' absorption, below the Tauc gap or under 0.25 eV in r²SCAN. A nearly gapless cell's index can be a fifth from the others'.", "check_against_measurements": {"summary": "Against measurements on chalcogenide films and glasses, this method's mean error, and its root-mean-square error in a change, were: density 3% low and 4% (32 cases, and 1 with no value); Young's modulus 14% low and 20% (32 cases); index 7% high and 11% (18 cases); dielectric constant κ 4% high and 24% (8 cases, and 2 with no value); Tauc gap 22% low and 29% (27 cases). Over amorphous materials of all sorts, they were 1% high and 2% for 50 bond lengths, and 1% high and 13% for 53 coordination numbers. Between like materials the Tauc gap did no better than predicting no change. There were too few cases to judge dielectric constant κ. No formation energy or thermal conductivity was compared.", "properties": {"density": {"bar": "met", "least_change_taken_as_resolved": "10%"}, "Young's modulus": {"bar": "missed, with an error in a change of 20%, against a bar of 13% and 44% for predicting no change", "least_change_taken_as_resolved": "22%"}, "refractive index": {"bar": "missed, with an error in a change of 11%, against a bar of 3.5% and 22% for predicting no change", "least_change_taken_as_resolved": "13%"}, "mean bond length": {"bar": "missed, with an error in a change of 2.7% among films, against a bar of 2% and 22% for predicting no change", "least_change_taken_as_resolved": "4%"}, "mean coordination number": {"bar": "missed, with an error in a change of 13% (15% among films), against a bar of 10% and 69% for predicting no change", "least_change_taken_as_resolved": "17%"}}, "failed": {"Tauc gap, between like materials": "an error in a change of 29%, against a bar of 9% and 24% for predicting no change"}}, "atoms_in_the_cell": {"Se": 81, "Si": 11, "Te": 8}, "density_g_per_cm3": 4.103, "youngs_modulus_gpa": 13.437, "mean_coordination": 2.22, "mean_bond_length_angstrom": 2.365, "formation_energy_ev_per_atom": -0.071, "static_dielectric_constant": 8.188, "refractive_index": 2.563, "tauc_gap_ev": 1.461, "bulk_modulus_gpa": 11.094, "shear_modulus_gpa": 5.175, "electronic_dielectric_constant": 6.575, "hse06_gap_between_levels_at_gamma_ev": 1.915, "failures": [], "structure_from_the_learned_potential": {"cubic_cell_side_angstrom": 14.689, "positions_angstrom": {"Se": [[11.373, 10.351, 11.223], [8.648, 11.689, 10.495], [4.471, 6.778, 14.684], [12.794, 13.061, 9.31], [6.395, 10.797, 2.721], [6.542, 5.721, 0.471], [11.601, 12.953, 3.127], [5.565, 12.496, 13.761], [11.34, 1.566, 1.08], [10.78, 14.033, 12.865], [6.95, 13.231, 10.019], [11.068, 2.224, 4.787], [3.302, 6.201, 5.877], [3.633, 3.148, 1.057], [9.285, 7.807, 7.268], [14.02, 3.768, 6.283], [7.068, 7.396, 7.669], [5.126, 9.487, 5.503], [9.102, 11.806, 14.237], [5.563, 2.916, 13.039], [12.318, 4.274, 13.751], [7.3, 9.164, 1.418], [12.501, 9.446, 0.254], [0.549, 5.087, 10.951], [9.076, 9.697, 5.743], [1.697, 13.022, 8.058], [12.274, 9.603, 7.569], [10.157, 12.934, 7.108], [7.455, 12.97, 2.495], [8.0, 1.736, 3.887], [4.39, 0.054, 4.171], [13.564, 8.331, 13.219], [8.006, 10.638, 12.487], [1.796, 5.391, 8.931], [1.767, 8.674, 14.609], [3.55, 3.977, 12.245], [4.499, 13.131, 5.938], [5.296, 3.319, 9.014], [13.449, 12.851, 1.692], [9.4, 8.54, 2.524], [7.881, 0.716, 14.655], [6.22, 4.988, 3.773], [0.933, 13.239, 11.891], [5.551, 11.753, 8.8], [0.824, 10.137, 3.045], [0.238, 10.276, 9.942], [10.274, 4.047, 11.109], [13.342, 4.441, 2.576], [0.282, 1.817, 0.136], [12.401, 11.19, 4.569], [2.642, 8.951, 2.065], [12.839, 11.795, 14.403], [5.284, 6.415, 10.708], [4.012, 14.092, 14.538], [2.621, 12.777, 1.295], [2.389, 10.533, 13.331], [5.213, 4.824, 5.911], [0.82, 9.107, 5.146], [9.665, 4.775, 1.788], [3.89, 8.171, 7.054], [1.749, 0.719, 11.504], [4.038, 0.321, 11.312], [12.124, 5.933, 8.549], [8.76, 0.47, 12.474], [11.445, 1.922, 8.445], [12.368, 6.958, 4.966], [13.971, 3.185, 10.457], [3.717, 11.388, 10.175], [13.733, 0.111, 5.91], [7.144, 4.632, 13.172], [12.496, 0.851, 12.192], [0.983, 5.489, 14.506], [10.225, 4.223, 5.762], [7.65, 3.255, 8.428], [6.655, 8.159, 9.954], [11.868, 8.087, 11.576], [6.102, 2.766, 2.991], [3.625, 11.167, 4.892], [2.111, 3.724, 2.806], [0.054, 6.975, 4.728], [8.65, 4.966, 9.645]], "Si": [[12.756, 10.795, 9.452], [11.965, 3.869, 9.55], [3.165, 4.889, 14.319], [10.918, 10.967, 6.3], [11.621, 3.825, 1.201], [12.603, 1.981, 6.442], [12.812, 2.053, 14.091], [0.294, 12.56, 9.808], [7.394, 13.182, 0.242], [0.414, 3.799, 1.292], [12.225, 5.195, 6.396]], "Te": [[7.343, 0.776, 6.201], [10.36, 7.079, 0.764], [4.518, 0.914, 8.847], [1.072, 0.713, 7.447], [7.658, 12.731, 6.156], [2.892, 7.365, 10.289], [2.131, 14.479, 3.102], [4.357, 9.58, 11.918]]}}, "structure_relaxed_by_dft": {"cubic_cell_side_angstrom": 14.623, "positions_angstrom": {"Se": [[11.398, 10.434, 11.269], [8.636, 11.658, 10.601], [4.47, 6.714, 14.539], [12.801, 13.067, 9.234], [6.024, 10.689, 2.526], [6.511, 5.586, 0.41], [11.583, 12.915, 3.188], [5.507, 12.526, 13.635], [11.239, 1.617, 1.034], [10.694, 13.921, 12.96], [6.901, 13.14, 10.09], [11.104, 2.224, 4.653], [3.257, 6.24, 5.626], [3.612, 3.091, 0.96], [9.279, 7.729, 7.227], [13.961, 3.803, 6.225], [7.05, 7.257, 7.524], [5.01, 9.492, 5.37], [9.034, 11.762, 14.337], [5.586, 2.859, 12.815], [12.241, 4.284, 13.607], [7.093, 9.067, 1.308], [12.491, 9.462, 0.46], [0.568, 5.021, 10.79], [9.004, 9.68, 5.813], [1.763, 13.007, 8.078], [12.22, 9.551, 7.618], [10.221, 12.927, 7.088], [7.106, 12.836, 2.545], [8.038, 1.586, 3.61], [4.382, 0.203, 4.364], [13.498, 8.333, 13.298], [7.98, 10.571, 12.583], [1.721, 5.375, 8.709], [1.78, 8.646, 14.608], [3.547, 3.937, 12.055], [4.618, 13.139, 6.069], [5.167, 3.34, 8.906], [13.467, 12.832, 1.805], [9.14, 8.56, 2.545], [7.823, 0.745, 0.079], [6.349, 4.888, 3.825], [0.969, 13.273, 11.913], [5.585, 11.612, 8.842], [1.036, 10.103, 3.101], [0.282, 10.281, 9.995], [10.141, 3.887, 11.02], [13.284, 4.549, 2.468], [0.241, 1.798, 0.092], [12.339, 11.061, 4.536], [2.73, 8.734, 2.12], [12.838, 11.769, 14.445], [5.252, 6.353, 10.614], [3.986, 14.074, 14.545], [2.782, 12.684, 1.462], [2.532, 10.546, 13.467], [5.075, 4.751, 5.815], [0.812, 9.045, 5.193], [9.603, 4.849, 1.723], [3.868, 8.099, 6.94], [1.851, 0.805, 11.563], [4.087, 0.245, 11.183], [12.01, 5.827, 8.544], [8.674, 0.449, 12.525], [11.39, 1.839, 8.315], [12.197, 6.96, 4.957], [13.895, 3.096, 10.447], [3.702, 11.184, 10.108], [13.817, 0.137, 5.82], [7.121, 4.608, 13.002], [12.379, 0.769, 12.123], [0.979, 5.459, 14.3], [10.157, 4.11, 5.73], [7.499, 3.257, 8.272], [6.529, 8.119, 9.755], [11.777, 8.155, 11.705], [6.119, 2.733, 2.888], [3.517, 11.281, 5.013], [2.109, 3.727, 2.692], [14.574, 6.967, 4.685], [8.591, 4.888, 9.53]], "Si": [[12.749, 10.802, 9.452], [11.885, 3.74, 9.504], [3.162, 4.831, 14.143], [10.897, 10.92, 6.312], [11.547, 3.878, 1.131], [12.6, 1.961, 6.356], [12.712, 2.059, 13.964], [0.35, 12.576, 9.831], [7.283, 13.147, 0.306], [0.395, 3.81, 1.193], [12.12, 5.163, 6.365]], "Te": [[7.552, 0.841, 6.04], [10.31, 7.213, 0.817], [4.421, 0.934, 8.732], [1.18, 0.759, 7.408], [7.691, 12.734, 6.212], [2.85, 7.233, 10.135], [2.171, 14.365, 3.257], [4.329, 9.434, 11.927]]}}, "run_times": ["melt and quench on a learned NEP in LAMMPS, and an anneal on PET-MAD-S 1.6, 6 runs (100 atoms): 1,040 to 2,005 s each on 4 vCPUs (AMD EPYC).", "r²SCAN+rVV10 relaxation in VASP, 6 runs (100 atoms): 556 to 3,634 s each on 16 vCPUs (AMD EPYC).", "r²SCAN response to a field in VASP, 4 runs (100 atoms): 1,322 to 3,243 s each on 16 vCPUs (AMD EPYC, Intel Xeon).", "r²SCAN+rVV10 force constants in VASP, 4 runs (100 atoms): 543 to 1,061 s each on 16 vCPUs (AMD EPYC).", "r²SCAN+rVV10 elastic constants in VASP, 6 runs (100 atoms): 719 to 1,521 s each on 16 vCPUs (AMD EPYC).", "HSE06 levels in VASP, 4 runs (100 atoms): 163 to 266 s each on 16 vCPUs (AMD EPYC).", "r²SCAN optical spectrum in VASP, 4 runs (100 atoms): 504 to 692 s each on 16 vCPUs (AMD EPYC, Intel Xeon)."]}